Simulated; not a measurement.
{"formula": "Y4O4S3", "space_group": "Amm2", "property": "relaxed structure and formation energy", "method": {"name": "r²SCAN", "program": "dft", "known_error": "On oxides and halides in our tests, it missed measured formation enthalpies by 0.07 eV per atom and volumes by 1% on average. Its competing phases and elements may have used any of our builds. Put on one zero, their energies agreed within 0.13 meV per atom in nine of ten, but about one magnetic run in fifty ended in another state."}, "notes": ["A learned potential took the relaxation's first steps, and DFT finished it. No distortion of lower symmetry was looked for, except any that an order of spins or orbitals brings, so the crystal may be unstable against one.", "The hull is built from a list of measured and predicted phases of these elements, in the same method. Most of those were relaxed by a learned potential and then loosely by DFT, which in a few left the potential's cell as it was.", "In our tests the cohesive energies of 22 transition metals missed by 0.4 eV per atom on average, and a compound carries its elements' errors in proportion.", "A label such as Y1 counts that element's sites, in the structure's order.", "The formation energy is relative to hcp Y (ferromagnetic in r²SCAN, unlike the real metal; the moments lower that metal by about 40 meV per Y atom), O₂ molecules and orthorhombic S₈.", "Our list of phases has no other structure of this formula, so none was compared.", "The gap in r²SCAN is typically 20 to 30% too narrow, by our tests."], "structure": {"cell": {"a": 8.155, "b": 3.775, "c": 12.082}, "sites": [["Y", "2a", 0, 0, 0], ["Y", "2b", 0.5, 0, 0.0175], ["Y", "4c", 0.2358, 0, 0.6865], ["O", "2a", 0, 0, 0.5925], ["O", "2b", 0.5, 0, 0.6198], ["O", "4c", 0.2449, 0, 0.0854], ["S", "2a", 0, 0, 0.3172], ["S", "4c", 0.3683, 0, 0.3521]], "relaxed_in": "r²SCAN", "before_relaxation": {"source": "a calculated one, made by putting other elements into a structure from the Materials Project or the Crystallography Open Database and relaxing it with the learned potential PET-OMat", "space_group": "Amm2", "cell": {"a": 8.204, "b": 3.777, "c": 12.128}, "sites": [["Y", "2a", 0, 0, 0], ["Y", "2b", 0.5, 0, 0.0162], ["Y", "4c", 0.2366, 0, 0.6863], ["O", "2a", 0, 0, 0.5933], ["O", "2b", 0.5, 0, 0.6188], ["O", "4c", 0.2452, 0, 0.0844], ["S", "2a", 0, 0, 0.3179], ["S", "4c", 0.3676, 0, 0.3517]]}}, "values": {"formation_energy_eV_per_atom": -3.169, "energy_above_hull_meV_per_atom": 27, "cohesive_energy_eV_per_atom": 6.51, "band_gap_eV": 2.42, "gap_is_direct": true, "least_direct_gap_eV": 2.42, "density_g_per_cm3": 4.61, "volume_Å3_per_atom": 16.91, "magnetic_order": "none", "dimensions_of_bonding": 3, "is_polar": true, "nearest_neighbours_Å": {"S–S": 2.15, "Y–O": 2.19, "Y–S": 2.91}, "neighbours": {"Y1": "4 O (2 at 2.19 and 2 at 2.25 Å) and 2 S at 2.91 Å [1 more S at 3.83 Å]", "Y2 and Y3": "4 O at 2.23 to 2.30 Å and 4 S at 2.95 to 3.12 Å", "O1": "4 Y (2 at 2.19 and 2 at 2.23 Å)", "O2": "4 Y (2 at 2.26 and 2 at 2.30 Å)", "O3": "4 Y (1 at 2.24 and 3 at 2.25 Å)", "S1": "6 Y (2 at 2.91 and 4 at 3.12 Å)", "S2": "1 S at 2.15 Å and 4 Y at 2.95 Å"}, "shortest_distances_of_other_pairs_Å": {"Y–Y": 3.51}, "lowest_mixture_of_other_formulas": [{"formula": "Y2O2S", "space_group": "P-3m1", "share_of_atoms": 0.909, "formation_energy_eV_per_atom": -3.516, "structure_is_from": "the Materials Project"}, {"formula": "S", "share_of_atoms": 0.091}], "energy_above_that_mixture_meV_per_atom": 27}, "notes_on_the_results": {"notes": ["Through its 4 O and 2 S, Y1 shares edges with 8 Y, and corners with 6 Y (Y–O/S–Y 131 to 141°). Through its 4 O and 4 S, Y2 shares faces with 2 Y, edges with 6 Y, and corners with 6 Y. Through its 4 O and 4 S, Y3 shares faces with 3 Y, edges with 6 Y, and corners with 7 Y.", "The relaxed crystal is itself among the listed phases, one from Alexandria.", "No moments survive from a start with parallel spins.", "The band gap is direct, at the zone-boundary point k = (0.5, 0, 0). Here k is in the reciprocal axes of the conventional cell."]}, "run_times": {"relaxation_and_ground_state": ["r²SCAN single point, 2 runs (11 atoms): 10 s (48 k-points, spin-polarised) and 27 s (240 k-points) on 4 vCPUs.", "r²SCAN relaxation (11 atoms, 48 k-points, 5 steps): 9 s on 4 vCPUs (Intel Xeon 6975P-C).", "r²SCAN single point with band energies, 3 runs (11 atoms, 48 k-points): from 9 s (bands at 7 k-points) to 18 s (bands at 26 k-points) on 4 vCPUs (Intel Xeon), summing to 41 s.", "Together these used 5.8 vCPU-minutes."]}}